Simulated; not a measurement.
{"formula": "Zr2Ir2Sn", "space_group": "P4/mbm", "property": "electric field gradients and quadrupole couplings", "method": {"name": "r²SCAN", "program": "dft", "known_error": "These runs use's own PAW data, which differ from the ground state's."}, "notes": ["The gradients are for atoms at rest. Vzz is the tensor's principal value of largest size. A coupling is the size of eQVzz/h, for the isotope's tabulated quadrupole moment Q (Stone, IAEA, INDC(NDS)-0833, 2021).", "Spin–orbit coupling is left out, which can move the gradients at and beside Ir and Sn. In our tests it moved some heavy elements' by next to nothing, and Bi's in Bi₂Se₃ by over half."], "caution": "Some of these results are doubtful; see the notes after them.", "values": {"sites": {"Zr": {"Vzz_1e21_V_per_m2": 11.1, "asymmetry": 0.53, "isotope": "91Zr", "quadrupole_coupling_size_MHz": 47.1, "highest_NQR_line_MHz": 13.5}, "Ir": {"Vzz_1e21_V_per_m2": 15.4, "asymmetry": 0.99, "isotope": "191Ir", "quadrupole_coupling_size_MHz": 305, "highest_NQR_line_MHz": 175}, "Sn": {"Vzz_1e21_V_per_m2": 6.86, "asymmetry": 0.0}}}, "structure": {"cell": {"a": 7.717, "c": 3.19}, "sites": [["Zr", "4g", 0.1637, 0.6637, 0], ["Ir", "4h", 0.3689, 0.8689, 0.5], ["Sn", "2b", 0, 0, 0.5]], "relaxed_in": "r²SCAN", "starting_structure": "a calculated one from the Alexandria database"}, "ground_state": {"method": "r²SCAN", "program": "dft", "energy_above_hull_meV_per_atom": 62, "magnetic_order": "none"}, "notes_on_the_results": {"notes": ["By Löwdin's projections in the DFT code, Ir's d orbitals hold 8.06 electrons, and dxy + dx²−y² − (dxz + dyz)/2 − dz² is +0.13, with z along the axis of Vzz. These counts move charge from anions to cations, so they compare only between sites with like neighbours, and to about 0.03 electron. A positive imbalance makes Vzz more positive, but uneven p orbitals, which aren't counted, often outweigh it.", "The gradient at Ir is less sure than the known error says.", "At Zr and Sn, a coarser mesh of k-points may change the gradient by up to a quarter, or by 0.04 × 10²¹ V/m² where it is small.", "Where the asymmetry is near 1, Vzz's sign and axis say little."]}, "run_times": {"this_property": ["r²SCAN single point with electric field gradients (10 atoms, 2,106 k-points): 2.5 min on 4 vCPUs (Intel Xeon).", "r²SCAN single point with electric field gradients on a coarser k-mesh as a check (10 atoms, 980 k-points): 74 s on 4 vCPUs (Intel Xeon).", "r²SCAN single point (10 atoms, 450 k-points): 26 s on 4 vCPUs (AMD EPYC).", "Together these used 17 vCPU-minutes."]}}